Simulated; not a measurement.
{"formula": "Sc2Zr5In", "space_group": "Amm2", "property": "Bader charges", "method": {"name": "r²SCAN, with Bader's analysis of the density", "program": "our DFT code", "known_error": "In our tests on over 100 crystals, our DFT code's and VASP's mean charges of an element differed by 0.01 e in the median, and by about 0.3 e at most, in perchlorates, where our DFT code's match a calculation with all the electrons."}, "notes": ["Sites are numbered by element in the order of the structure's list, and are given only where an element's atoms differ by 0.05 e or more.", "A Bader charge is not an oxidation state: in a salt it's usually smaller, and in an alloy it also counts how the atoms share the space.", "Our own script averages the atoms' charges, and gives any maximum of the density on a bond between two like atoms of a non-metal or metalloid to those atoms.", "Electrons between the atoms, as in an electride, count as an atom's unless the density has a maximum there."], "values": {"mean_charges_e": {"Sc": 1.19, "Zr": -0.17, "In": -1.52}, "charges_of_unlike_sites_e": {"Sc1": 1.22, "Sc2": 1.16, "Zr1": -0.41, "Zr2": -0.02, "Zr3": -0.2}, "mean_basin_volumes_Å3": {"Sc": 13.8, "Zr": 25.6, "In": 30.7}}, "structure": {"cell": {"a": 5.135, "b": 6.473, "c": 11.201}, "sites": [["Sc", "2a", 0, 0, 0], ["Sc", "2b", 0.5, 0, 0.338], ["Zr", "2a", 0, 0, 0.507], ["Zr", "4d", 0, 0.2451, 0.7543], ["Zr", "4e", 0.5, 0.2441, 0.5851], ["In", "2b", 0.5, 0, 0.8384]], "relaxed_in": "r²SCAN", "starting_structure": "a calculated one from the Open Quantum Materials Database"}, "ground_state": {"method": "r²SCAN", "program": "our DFT code", "energy_above_hull_meV_per_atom": 92, "magnetic_order": "none"}, "run_times": {"this_property": ["Our DFT code, r²SCAN single point with Bader charges (8 atoms, 504 k-points): 68 s on 4 vCPUs (Intel Xeon)."]}}